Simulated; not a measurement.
{"formula": "Ir2NbAl", "space_group": "P4/mmm", "property": "phonon-limited electrical resistivity", "method": {"name": "Harmonic phonons and their coupling to the electrons by linear response in r²SCAN, without spin–orbit coupling, and then the Boltzmann equation, whose result our own script scales to the converged plasma energy", "program": "dft", "known_error": "In our tests it gave 0.35 to 1.6 times the measured resistivities of 37 compounds, and typically 0.85 times."}, "notes": ["The mesh of phonons stands for a supercell 14 Å wide. The electrons' smearing of 0.4 eV, with which the phonons were calculated, can hide a weak charge-density wave. For the sums over the Fermi surface, the phonons and their coupling were interpolated onto a much denser mesh.", "The resistivity that is given without an axis is the inverse of the conductivity's mean over directions, the mean free path is a mean too, and the plasma energy a root mean square.", "Spin–orbit coupling is left out, which may matter with Ir.", "In our tests on 20 superconductors, λ in r²SCAN was typically 1.5 times the value inferred from experiment."], "values": {"resistivity_300K_microohm_cm": 8.7, "resistivity_by_axis_300K_microohm_cm": {"a": 9.1, "c": 8.2}, "resistivity_rise_300K_percent_per_K": 0.36, "resistivity_77K_microohm_cm": 1.5, "resistivity_of_8nm_wire_along_best_of_three_axes_300K_microohm_cm": 15, "current_weighted_mean_free_path_300K_nm": 16, "drude_lifetime_300K_fs": 12, "electronic_thermal_conductivity_by_wiedemann_franz_300K_W_per_m_K": 84, "plasma_energy_eV": 6.8, "plasma_energy_by_axis_eV": {"a": 6.8, "c": 6.9}, "root_mean_square_fermi_speed_1e6_m_per_s": 0.79, "states_of_both_spins_at_fermi_level_per_eV_per_atom": 0.42, "electron_phonon_coupling_lambda": 0.55, "transport_electron_phonon_coupling": 0.49, "phonon_energy_below_which_half_of_the_transport_coupling_lies_meV": 14, "phonon_energy_below_which_half_of_the_resistivity_at_77K_lies_meV": 12}, "structure": {"cell": {"a": 2.895, "c": 6.986}, "sites": [["Ir", "2g", 0, 0, 0.2741], ["Nb", "1c", 0.5, 0.5, 0], ["Al", "1d", 0.5, 0.5, 0.5]], "relaxed_in": "r²SCAN", "starting_structure": "a calculated one from the Open Quantum Materials Database"}, "ground_state": {"method": "r²SCAN", "program": "dft", "energy_above_hull_meV_per_atom": 0, "magnetic_order": "none"}, "notes_on_the_results": {"notes": ["In μΩ cm, the resistivity is 1207 times the transport coupling, λ_tr, over the square of the plasma energy in eV, times 0.97 for how fully 300 K excites the phonons, and times 0.71 for the rest: the current favours the states that scatter least, and the bands change within kT of the Fermi level. The rise with temperature and the value at 77 K are by Ziman's formula, which at 77 K lay 10 to 80% above the full Boltzmann equation in our tests.", "The wire is a square one along c, the best of three directions at right angles, whose walls scatter every electron diffusely. Wires in other directions may differ: in our two tests on cubic metals, they gave up to 7% more in NiAl, and about twice as much in ReO₃.", "The mean free path isn't scaled to the converged plasma energy, and its convergence with the mesh for the Fermi surface wasn't checked. With an eighth of the points on the mesh for the Fermi surface, the resistivity comes out within 1%, and the wire's differs by under 1%. The full mesh's density of states is within 3% of the converged one. There were 2 runs, in which the phonons' mesh, the k-points and the Fermi surface's mesh stood for supercells of the following widths. At 11, 33 and 89 Å, the softest phonons depended much on their interpolation, and λ was 0.55. The run at 14, 28 and 112 Å gave this result. At q = (0, 0, 0.5) and q = (0.5, 0, 0) in the reciprocal axes of the cell that is given, where a distortion would double the primitive cell, the phonons are merely interpolated, so an instability there could be missed. Correcting the interpolated phonons on a finer mesh of k-points moves λ by an estimated 19%, so it is rougher than usual."]}, "run_times": {"this_property": ["r²SCAN single point (4 atoms, 144 k-points): 3 s on 4 vCPUs (AMD EPYC 9R45).", "r²SCAN relaxation, 2 runs (4 atoms, 4 steps): 7 s (648 k-points) and 31 s (3,584 k-points) on 4 vCPUs (Intel Xeon).", "r²SCAN DFPT electron–phonon coupling with its ground state, Boltzmann resistivity and Eliashberg equations, 2 runs (4 atoms): 30 min (486 k-points, 18-point q-mesh, 9,216-point fine k- and q-mesh) and 43 min (288 k-points, 36-point q-mesh, 18,432-point fine k- and q-mesh) on 16 vCPUs (Intel Xeon).", "Together these used 20 vCPU-hours."]}}